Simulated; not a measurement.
{"formula": "MgAl2O4", "space_group": "Fd-3m", "property": "a dopant's or impurity's charge states, levels and formation energy", "of": {"defect": "Na on Al's site"}, "series": ["Guests on Al's site in MgAl2O4 (Fd-3m)", "Na on Al's site in different crystals"], "results": {"r²SCAN": {"method": {"name": "r²SCAN supercell at one k-point, searched from several starting structures in PBEsol, corrected for its size, and set against HSE06's band edges, with the energies of the states that are stable or nearly so from a larger supercell of 182 atoms", "program": "VASP 6.6.1 for the supercells and the alignment of the band edges, and our DFT code for the host's permittivities, gap in HSE06 and competing phases, with our own scripts for the search, the relaxations and the size correction", "known_error": "As it's run here, against 16 measured levels of s and p elements on a site (12 in Si or Ge), this method was 0.09 eV off on average, or 7% of the gap (34% at worst), where guessing mid-gap is 31% off. That passed our mark. It gave no value for 2 more. The tests of the method as it's run here weren't blind: the calculation, and our rules for which values count, were refined after results on those cases had been seen, though nothing was fitted to them. Localised holes have come out as much as 0.8 eV too deep, which for Zn in Ga₂O₃ was 108% of the measured depth. Formation energies were checked only for 8 interstitial 3d metals in Si, and were 0.43 eV (16%) from measured ones on average, and mostly too low.", "formation_energies": "They are VASP's, all raised by 0.01 eV, which is our DFT code's difference from it on single points at a charge of −2, each with its own elements. That is because VASP's PAW files here are lighter."}, "values": {"host_band_gap_in_HSE06_eV": 7.18, "stable_charges": [0, -1, -2], "further_charges_may_be_stable": true, "transition_levels": [{"charges": "0/-1", "above_valence_band_eV": null, "below_conduction_band_eV": null}, {"charges": "-1/-2", "rests_on": "the carrier's orbital in the distorted cell without it, which avoids self-interaction", "above_valence_band_eV": 2.66, "below_conduction_band_eV": 4.52, "kind": "hole localised at the defect"}], "formation_energy_with_fermi_level_at_valence_band_top_eV": {"0": null, "-1": 5.76, "-2": 8.43}, "formation_energy_with_fermi_level_in_mid_gap_eV": 1.25, "growth_for_these_energies": {"favours_the_defect": "most", "chemical_potentials_from_elements_at_0_K_eV": {"Na": -2.29, "Al": -6.77}, "in_equilibrium_with": ["O₂ gas at 1000 K and 1 bar", "solid NaAlO₂ from the Materials Project", "solid MgO from the Materials Project"]}, "unpaired_electrons": {"-1": 1, "-2": 0}, "capture_of_a_carrier": {"charge_before": -1, "captures": "electron", "zero_phonon_line_eV": 4.52, "relaxation_energy_eV": 1.22, "mean_phonon_energy_meV": 76, "huang_rhys_factor": 16.2, "classical_barrier_to_nonradiative_capture_eV": 2.23, "emission_peak_if_radiative_eV": 3.3, "emission_width_at_300_K_eV": 0.75}}, "bader_charges": {"method": "Bader's partition of r²SCAN's density in our DFT code, on VASP's structures and spins, in units of e. They are usually much smaller than formal charges.", "by_the_cell's_charge": {"−2": {"guest": 0.84, "atom_that_it_replaces": 2.59, "nearest_neighbours": [{"element": "O", "count": 6, "mean_charge": -1.72, "in_the_perfect_crystal": -1.73}]}}}, "second_code": {"method": "Our DFT code repeated the stable states in r²SCAN as single points on VASP's structures and spins, with its own PAW files and its own energies of the elements. It then searched each for a lower electronic state, with the spin free and the atoms held. The structures, the band edges, any change in a larger supercell and any hydrogen-like estimate are taken from the first calculation, so those aren't checked. For a localised carrier only the closed shell at its structure was repeated, since its energy is taken from that.", "levels_above_valence_band": {"(−1/−2)": {"VASP_eV": 2.66, "dft_eV": 2.63, "difference_as_percent_of_the_gap": -0.4}}, "formation_energy_from_the_elements_in_mid_gap": {"VASP_eV": 5.72, "dft_eV": 5.72, "difference_as_percent": 0.1}, "search_by_charge": {"−2": "It found no state more than 0.05 eV lower."}}}, "HSE06": {"method": {"name": "HSE06 supercell at one k-point, with the atoms relaxed from where r²SCAN left them after a search in PBEsol, and also from where the other hybrid did, and from its own state with a further hole, and corrected for its size, with r²SCAN's changes of energy in a larger supercell of 182 atoms", "program": "Our DFT code, after the semilocal runs in VASP 6.6.1, with our own scripts for the search, the relaxations and the size correction", "known_error": "As it's run here, against 18 measured levels of s and p elements on a site (13 in Si or Ge), this method was 0.08 eV off on average, or 9% of the gap (36% at worst), and mostly too high, where guessing mid-gap is 32% off. That passed our mark. The tests of the method as it's run here weren't blind: the calculation, and our rules for which values count, were refined after results on those cases had been seen, though nothing was fitted to them. It usually binds a localised hole less deeply than the study in r²SCAN does."}, "values": {"host_band_gap_eV": 7.18, "stable_charges": [1, 0, -1, -2], "further_charges_may_be_stable": true, "transition_levels": [{"charges": "+1/0", "above_valence_band_eV": 0.45, "below_conduction_band_eV": 6.73}, {"charges": "0/-1", "above_valence_band_eV": 1.3, "below_conduction_band_eV": 5.88}, {"charges": "-1/-2", "above_valence_band_eV": 1.63, "below_conduction_band_eV": 5.55}], "capture_of_a_carrier": {"charge_before": -1, "captures": "electron", "zero_phonon_line_eV": 5.55, "relaxation_energy_eV": 1.25, "mean_phonon_energy_meV": 74, "huang_rhys_factor": 16.8, "classical_barrier_to_nonradiative_capture_eV": 3.7, "emission_peak_if_radiative_eV": 4.3, "emission_width_at_300_K_eV": 0.76}}}, "DD-RSH-CAM": {"method": {"name": "DD-RSH-CAM supercell at one k-point, with the atoms relaxed from where r²SCAN left them after a search in PBEsol, and from its own state with a further hole, and corrected for its size, with r²SCAN's changes of energy in a larger supercell of 182 atoms", "program": "Our DFT code, after the semilocal runs in VASP 6.6.1, with our own scripts for the search, the relaxations and the size correction", "known_error": "As it's run here, against 16 measured levels of s and p elements on a site (13 in Si or Ge), this method was 0.10 eV off on average, or 10% of the gap (42% at worst), and mostly too high, where guessing mid-gap is 31% off. That passed our mark. It gave no value for 2 more. The tests of the method as it's run here weren't blind: the calculation, and our rules for which values count, were refined after results on those cases had been seen, though nothing was fitted to them. Localised holes have come out over 1 eV too deep, which for Li in MgO is over 150% of the measured depth."}, "values": {"host_band_gap_eV": 9.23, "stable_charges": [2, 1, 0, -1, -2], "further_charges_may_be_stable": true, "transition_levels": [{"charges": "+2/+1", "above_valence_band_eV": 1.52, "below_conduction_band_eV": 7.71}, {"charges": "+1/0", "above_valence_band_eV": 2.02, "below_conduction_band_eV": 7.21}, {"charges": "0/-1", "above_valence_band_eV": 3.02, "below_conduction_band_eV": 6.22}, {"charges": "-1/-2", "above_valence_band_eV": 3.24, "below_conduction_band_eV": 5.99}], "capture_of_a_carrier": {"charge_before": -1, "captures": "electron", "zero_phonon_line_eV": 5.99, "relaxation_energy_eV": 1.58, "mean_phonon_energy_meV": 73, "huang_rhys_factor": 21.5, "classical_barrier_to_nonradiative_capture_eV": 3.09, "emission_peak_if_radiative_eV": 4.42, "emission_width_at_300_K_eV": 0.85}}}}, "agreement": "The functionals r²SCAN, HSE06 and DD-RSH-CAM agree that this defect can turn negative (an acceptor level), but not on whether it can also turn positive (a donor level): in r²SCAN it is stable at a charge of 0, −1 and −2; in HSE06 at +1, 0, −1 and −2; in DD-RSH-CAM at +2, +1, 0, −1 and −2. A level counts here however deep it is, and needn't dope the crystal. Further charges may be stable in each. Of the levels that can be compared, (+1/0) differs most: HSE06 and DD-RSH-CAM put it 6% and 22% of the way up their gaps, and differ by 16% of the gap. Levels that aren't settled in r²SCAN are left out of this comparison, and may differ more. These results aren't independent: the hybrids start from r²SCAN's structures and spins, from each other's, or from their own with a further hole, and try no other charge, and r²SCAN takes HSE06's band edges.", "formation_energy_from_the_elements_in_mid_gap": {"about": "The guest comes from its element at 0 K, and any atom that it replaces returns to its own, so no compound limits their chemical potentials. The Fermi level is in the middle of HSE06's gap, and each method has its own lowest charge there. The elements have r²SCAN's structures and magnetic orders in each method, but for weak moments and moves worth under 0.05 eV, and any change that r²SCAN found in a larger supercell is added in each, unless the notes on HSE06 say otherwise. Unless it's noted otherwise, the r²SCAN and rev-vdW-DF2 values are VASP's, shifted by our DFT code's difference from it on single points in r²SCAN. The HSE06 value comes from the same code and supercells as its levels, with no dispersion forces. The rev-vdW-DF2 value comes from single points in VASP on r²SCAN's structures and spins, at each charge within 0.5 eV of the lowest in r²SCAN. HSE06's and rev-vdW-DF2's formation energies haven't been checked against measurements.", "r²SCAN": {"program": "VASP, shifted towards our DFT code", "charge": -2, "energy_eV": 5.72}, "HSE06": {"program": "our DFT code", "charge": -2, "energy_eV": 5.7, "by_charge_with_fermi_level_at_valence_band_top_eV": {"+1": 9.5, "0": 9.95, "−1": 11.25, "−2": 12.88}}, "rev-vdW-DF2": {"program": "VASP, shifted towards our DFT code", "charge": -2, "energy_eV": 5.71}, "agreement": {"on_the_sign": "they agree", "spread_eV": 0.02, "spread_as_percent_of_the_mean_size": 0}}, "explaining_quantities": {"about": "These are for the first supercell, and the charges that came out stable, except those whose energy is only an estimate. Each functional relaxes from the last one's structure, and stops once it's predicted to gain under 8 meV more (16 in r²SCAN, after its first step), so distances may be a few hundredths of an Å off its own minimum, or still the last one's. One k-point can split bonds that should be equal, by as much as 6% for a soft centre in a narrow gap, and so a splitting of that size doesn't show a real distortion. A guest's move off its site may be false too. Orbitals are Kohn–Sham ones at the supercell's one k-point, which misses the band edges, and count from that functional's own valence-band top with no correction for the cell's charge, so they aren't transition levels. The nearest atoms needn't all be bonded.", "host_band_edges_on_r²SCAN's_structure_with_the_mean_potentials_aligned": {"r²SCAN": {"valence_band_top_eV": 0.0, "conduction_band_bottom_eV": 6.2}, "HSE06": {"valence_band_top_eV": -0.86, "conduction_band_bottom_eV": 6.32}}, "host_static_permittivity_in_r²SCAN_principal_values": [8.0, 8.0, 8.0], "r²SCAN": {"moments_and_shares": "within VASP's atomic spheres", "nearest_atoms_of_the_replaced_atom_Å": {"O": [1.92, 1.92, 1.92, 1.92, 1.92, 1.92]}, "by_charge": {"-1": {"nearest_atoms_Å": {"O": [2.15, 2.16, 2.16, 2.17, 2.18, 2.22]}, "guest_off_its_site_Å": 0.03, "largest_move_of_a_host_atom_Å": 0.29, "percent_of_the_trapped_carrier_on_the_guest": 1}, "-2": {"no_atom_moved_in_this_functional": true, "nearest_atoms_Å": {"O": [2.17, 2.17, 2.17, 2.17, 2.18, 2.18]}, "guest_off_its_site_Å": 0.0, "largest_move_of_a_host_atom_Å": 0.28, "the_cell's_moment_μB": 0, "highest_filled_orbital": {"eV": 0.78, "percent_on_the_guest": 1}, "lowest_empty_orbital": {"eV": 7.16, "percent_on_the_guest": 0}}}}, "HSE06": {"moments_and_shares": "Hirshfeld's and Voronoi's, in our DFT code", "nearest_atoms_of_the_replaced_atom_Å": {"O": [1.92, 1.92, 1.92, 1.92, 1.92, 1.92]}, "by_charge": {"+1": {"nearest_atoms_Å": {"O": [2.12, 2.12, 2.12, 2.21, 2.23, 2.24]}, "guest_off_its_site_Å": 0.04, "largest_move_of_a_host_atom_Å": 0.32, "the_cell's_moment_μB": 3, "moment_on_the_guest_μB": 0.04, "highest_filled_orbital": {"eV": 0.19, "percent_on_the_guest": 2}, "lowest_empty_orbital": {"eV": 1.18, "percent_on_the_guest": 3}}, "0": {"nearest_atoms_Å": {"O": [2.14, 2.15, 2.15, 2.16, 2.21, 2.23]}, "guest_off_its_site_Å": 0.02, "largest_move_of_a_host_atom_Å": 0.33, "the_cell's_moment_μB": 2, "moment_on_the_guest_μB": 0.03, "highest_filled_orbital": {"eV": 0.28, "percent_on_the_guest": 2}, "lowest_empty_orbital": {"eV": 1.7, "percent_on_the_guest": 2}}, "-1": {"nearest_atoms_Å": {"O": [2.15, 2.16, 2.16, 2.17, 2.18, 2.25]}, "guest_off_its_site_Å": 0.04, "largest_move_of_a_host_atom_Å": 0.31, "the_cell's_moment_μB": 1, "moment_on_the_guest_μB": 0.01, "highest_filled_orbital": {"eV": 0.58, "percent_on_the_guest": 2}, "lowest_empty_orbital": {"eV": 1.76, "percent_on_the_guest": 2}}, "-2": {"nearest_atoms_Å": {"O": [2.18, 2.18, 2.18, 2.18, 2.2, 2.2]}, "guest_off_its_site_Å": 0.0, "largest_move_of_a_host_atom_Å": 0.3, "the_cell's_moment_μB": 0, "highest_filled_orbital": {"eV": 0.64, "percent_on_the_guest": 2}, "lowest_empty_orbital": {"eV": 8.13, "percent_on_the_guest": 1}}}}, "DD-RSH-CAM": {"moments_and_shares": "Hirshfeld's and Voronoi's, in our DFT code", "nearest_atoms_of_the_replaced_atom_Å": {"O": [1.91, 1.91, 1.91, 1.91, 1.91, 1.91]}, "by_charge": {"+2": {"nearest_atoms_Å": {"O": [2.09, 2.09, 2.21, 2.21, 2.22, 2.22]}, "guest_off_its_site_Å": 0.0, "largest_move_of_a_host_atom_Å": 0.31, "the_cell's_moment_μB": 4, "moment_on_the_guest_μB": 0.07, "highest_filled_orbital": {"eV": -0.17, "percent_on_the_guest": 0}, "lowest_empty_orbital": {"eV": 4.1, "percent_on_the_guest": 6}}, "+1": {"nearest_atoms_Å": {"O": [2.1, 2.12, 2.12, 2.22, 2.23, 2.26]}, "guest_off_its_site_Å": 0.06, "largest_move_of_a_host_atom_Å": 0.31, "the_cell's_moment_μB": 3, "moment_on_the_guest_μB": 0.05, "highest_filled_orbital": {"eV": 0.17, "percent_on_the_guest": 2}, "lowest_empty_orbital": {"eV": 4.35, "percent_on_the_guest": 5}}, "0": {"nearest_atoms_Å": {"O": [2.15, 2.15, 2.15, 2.15, 2.23, 2.23]}, "guest_off_its_site_Å": 0.0, "largest_move_of_a_host_atom_Å": 0.32, "the_cell's_moment_μB": 2, "moment_on_the_guest_μB": 0.03, "highest_filled_orbital": {"eV": 0.25, "percent_on_the_guest": 2}, "lowest_empty_orbital": {"eV": 5.02, "percent_on_the_guest": 4}}, "-1": {"nearest_atoms_Å": {"O": [2.14, 2.16, 2.17, 2.17, 2.18, 2.28]}, "guest_off_its_site_Å": 0.06, "largest_move_of_a_host_atom_Å": 0.31, "the_cell's_moment_μB": 1, "moment_on_the_guest_μB": 0.01, "highest_filled_orbital": {"eV": 0.55, "percent_on_the_guest": 2}, "lowest_empty_orbital": {"eV": 5.09, "percent_on_the_guest": 4}}, "-2": {"nearest_atoms_Å": {"O": [2.19, 2.19, 2.19, 2.19, 2.21, 2.2]}, "guest_off_its_site_Å": 0.0, "largest_move_of_a_host_atom_Å": 0.31, "the_cell's_moment_μB": 0, "highest_filled_orbital": {"eV": 0.59, "percent_on_the_guest": 2}, "lowest_empty_orbital": {"eV": 10.23, "percent_on_the_guest": 1}}}}}, "structure": {"host": {"relaxed_in": "r²SCAN", "relaxed_by": "our DFT code", "origin_choice": 2, "cell": {"a": 8.085}, "sites": [["Mg", "8a", 0.125, 0.125, 0.125], ["Al", "16d", 0.5, 0.5, 0.5], ["O", "32e", 0.2636, 0.2636, 0.2636]], "starting_structure": "a measured one from the Crystallography Open Database"}, "defect_in_r²SCAN": {"supercell_vectors_Å": [[-8.085, -4.042, 4.042], [-4.042, 4.042, 8.085], [-4.042, 8.085, -4.042]], "the_16_nearest_atoms_from_the_guest_by_charge_Å": {"-1": [["O", -2.13, -0.2, -0.19], ["O", 0.25, 0.19, 2.13], ["O", -0.15, -0.2, -2.15], ["O", 0.25, 2.15, 0.19], ["O", -0.15, -2.16, -0.19], ["O", 2.21, 0.2, 0.2], ["Al", -1.99, -0.04, -2.02], ["Al", -2.0, -2.03, -0.03], ["Al", -0.01, -2.04, -2.04], ["Al", 0.06, 2.04, 2.04], ["Al", 2.05, 0.06, 2.15], ["Al", 2.05, 2.15, 0.05], ["Mg", -2.99, 0.99, 1.0], ["Mg", -0.95, -1.01, 3.01], ["Mg", -0.96, 3.02, -1.0], ["Mg", 1.03, 1.0, -3.02]], "-2": [["O", 0.2, 0.2, 2.15], ["O", -2.15, -0.2, -0.2], ["O", 2.15, 0.2, 0.2], ["O", -0.2, -0.2, -2.15], ["O", -0.2, -2.16, -0.2], ["O", 0.2, 2.17, 0.2], ["Al", 2.03, 0.05, 2.03], ["Al", -2.03, -0.04, -2.03], ["Al", -2.04, -2.03, -0.04], ["Al", 0.04, 2.04, 2.03], ["Al", -0.04, -2.03, -2.04], ["Al", 2.03, 2.03, 0.04], ["Mg", -0.99, -1.0, 3.01], ["Mg", 3.01, -1.0, -0.99], ["Mg", -3.01, 1.0, 0.99], ["Mg", 0.99, 1.0, -3.01]]}}}, "notes": {"on all the methods": ["Charges from +2 to −2 were calculated, in a supercell of 84 atoms whose images lie 9.9 Å apart. There, at one mean-value k-point, away from Γ, VASP relaxed 59 defect structures with PBEsol, and then, with r²SCAN, the best at each charge that the defect held. A relaxation stops, often at its first step in the second functional, once it is predicted to gain under 4 meV more in the first or 8 meV in the second (16 after its first step), and that gain is counted. One that runs out of steps may have up to 50 meV left. The size correction (after Kumagai and Oba) uses a static permittivity of 8.0. Of the structures in PBEsol, 28 began from random distortions, at charges of +1, 0 and −2. Where PBEsol left other forms near the best there, the lowest few were relaxed in r²SCAN too. Last, six in PBEsol began from the best structure of a nearby charge. That stage found no clearly lower state that is counted.", "Only the nearest neighbours are listed, so longer bonds may be left out.", "Every value leaves out spin–orbit coupling, which in r²SCAN hardly changes the host's gap.", "The host was relaxed with its symmetry kept. On a coarser k-mesh that both codes took, VASP's gap with the supercell's PAW files differs from our DFT code's in HSE06 by −0.018 eV (−0.3%), and in DD-RSH-CAM by −0.079 eV (−0.9%). The conduction-band bottom is set by our DFT code's gap, so depths below it from VASP's cells would change by as much against VASP's own.", "DD-RSH-CAM's share of exact exchange comes from the electronic permittivity in r²SCAN, and wasn't made self-consistent. Fitted to the screening in the random-phase approximation on r²SCAN's bands, its inverse range is 1.50 Å⁻¹.", "The search can still miss a lower structure. In 91 settled defects of a random sample, twelve further random starting structures at each charge that they held lowered the least energy at some Fermi level by over 0.1 eV in 11, in r²SCAN's first supercell. The median of those falls was 0.4 eV (17% of the gap), and the largest 1.9 eV. Counting unstable charges too, 27 of 424 states fell by over 0.1 eV. This record's values include no such further random structures.", "To scale any error here, 0.1 eV is 1.4% of this crystal's gap in HSE06. The tests and other runs of ours that the methods' notes cite mostly used earlier builds of the programs."], "on r²SCAN": ["Aligned by the mean electrostatic potential, HSE06's valence-band top lies 0.86 eV below r²SCAN's, and its conduction-band bottom 0.11 eV above r²SCAN's, whose gap is 6.20 eV with the supercell's settings. Unless it is said below, a deep level stays put while those edges move, so its depth changes by that edge's shift.", "With r²SCAN, VASP also relaxed the states that are stable or nearly so in a larger supercell, of 182 atoms whose images lie 12.8 Å apart, and corrected them likewise. That changed their energies by −0.07 eV at −1 with the hole trapped and −0.17 eV at −2. The results include those changes, while the structures and the relaxation that follows a capture are the first cell's. Any other charge takes the change of the nearest one that was repeated without a trapped carrier. Counting from the valence-band top, the first cell alone gave (0/−1) not settled; (−1/−2) at 2.76 eV. A still larger cell might move the formation energy by up to as much again, either way.", "The level (0/−1) isn't given: a further hole may well be held like the one before it, but this method can't show how deeply. At the level (−1/−2) the hole is localised on a single O (one with 2 Al, 1 Mg and 1 Na neighbours). Its energy is taken from the orbital that it empties, in the distorted cell with that orbital filled, since r²SCAN would spread it out, and moves with the valence-band top from r²SCAN to HSE06. It isn't known whether the defect can turn positive.", "At a charge of −2, it has 6 O at 2.17 Å, where Al had 6 O at 1.92 Å. At a charge of −1 the defect has the localised hole. 79% of its orbital is on one O. The O's 2 bonds to Al, of 1.84 Å, lengthen by 0.12 Å, its bond to Mg, of 1.89 Å, lengthens by 0.10 Å, and its bond to Na, of 2.17 Å, lengthens by 0.06 Å.", "At a charge of −1 the defect can capture an electron from the conduction-band bottom, which frees 4.52 eV. The atoms then move, by 1.3 amu^½ Å in mass-weighted distance, and give 1.22 eV to phonons, so the emission peaks at 3.30 eV. Of that relaxation, 0.40 eV is the correction for the cell's size, mostly for the ions' polarisation beyond it. The motion and its forces are only those within the cell. By the forces that set off that motion, the phonons' mean energy is 76 meV, and so the Huang–Rhys factor is 16. That makes the band 0.71 eV wide at half its height in the cold, and 0.75 eV at 300 K. The two states' parabolas cross 2.2 eV up, which is the classical barrier to capture without light. Any error in HSE06's gap passes into these energies. Stiff modes rule the phonons' mean energy, so the Huang–Rhys factor is a lower bound. In our tests of an earlier version of this method in GaN, emission peaks were 0.15 to 0.9 eV too low, or 4 to 26% of its gap.", "These further numbers aren't settled. A state at a charge of 0 isn't counted, since this method can't put a further, loosely held hole on the same footing as the trapped first one. If it is counted, then by r²SCAN's own states, at +2, +1, 0, −1 and −2, without the trapped one, (0/−1) lies 1.51 eV above the valence-band top.", "By this method a hole also traps itself in the perfect crystal, by 0.67 eV, so no more than the rest of its depth binds it to the defect.", "These numbers aren't settled, and are only for information. With the Fermi level at the valence-band top, the formation energy came out at 5.51 eV or less at a charge of 0. A bound isn't a run's energy, but that of the next charge with a weakly bound carrier added.", "O₂ is taken as no richer than at 1000 K and 1 bar, and all else is at 0 K. With the Fermi level less than 2.97 eV below the conduction-band bottom its energy is below zero, so it would form until it had pushed the Fermi level back.", "The supercell's shape and volume were held, and the strain around this Na reaches its images, so the formation energies may be too high or too low.", "HSE06 often makes so wide a gap too narrow, by a few tenths of an eV or, in the widest, by over 2 eV, so levels may lie further from one edge or both than is given, and one just inside the true gap may be missed. The edges' error also passes into the formation energies of charged states, and of those with a shallow or localised carrier.", "The chemical potentials rest on energies at 0 K in r²SCAN, by our DFT code, of the elements, the host and any competing phases, each relaxed within its symmetry and searched for lower magnetic states in small cells. Those phases were picked from lists of known and predicted crystals by earlier calculations and learned potentials' estimates, so one may have been missed. Unmeasured cells that seem to be only the host with a little of the guest weren't counted."], "on HSE06": ["Our DFT code then relaxed the perfect cell and nine of the defect's structures in HSE06, on the same lattice. The perfect cell's atoms hardly moved. The valence-band top and the gap of 7.18 eV are HSE06's by our DFT code for the crystal's own cell, whose atoms were relaxed likewise, but on a k-mesh and with its symmetry kept. That hardly changed the gap.", "At each structure's end our DFT code searched for a lower electronic state, with the net spin free. The atoms were held in that search, so it can miss a state that is lower only once they have moved. For the states that count it found none more than 0.03 eV lower.", "At a charge of −1 the defect was also relaxed from the structure and spin that it first had in DD-RSH-CAM, which gave no clearly lower state that it holds tightly. At a charge of 0 the defect was also relaxed from this hybrid's state at a charge of −1, with a further hole put on another O nearby, which gave the state that counts, whose gain on relaxing is from there. It takes the larger supercell's change at −1, whatever is said of its own charge. At a charge of +1 the defect was also relaxed from this hybrid's state at a charge of 0, with a further hole put on another O nearby, which gave the state that counts, whose gain on relaxing is from there. It takes the larger supercell's change at 0, whatever is said of its own charge.", "With r²SCAN, VASP also relaxed the states that are stable or nearly so in a larger supercell, of 182 atoms whose images lie 12.8 Å apart, and corrected them likewise. That changed their energies by −0.07 eV at −1 and −0.17 eV at −2. HSE06 wasn't run in that cell, and its energies at those charges are given the same changes. Any other charge takes the change of the nearest one that was repeated without a trapped carrier. Where its own hole is spread and not trapped, that state takes the change of the one without it.", "As the Fermi level rises through the gap, the defect's charge goes from +1 to 0, then −1, then −2. (+1/0) lies 0.45 eV above the valence-band top and 6.73 eV below the conduction-band bottom. (0/−1) lies 1.30 eV above the valence-band top and 5.88 eV below the conduction-band bottom. (−1/−2) lies 1.63 eV above the valence-band top and 5.55 eV below the conduction-band bottom.", "Counting from the valence-band top, the study from r²SCAN's energies, in the same gap, has (0/−1) not settled; (−1/−2) at 2.66 eV. That study's energy at a charge of −1 isn't plain r²SCAN's, whose self-interaction tends to spread a carrier. The trapped hole's energy is taken from its orbital, as calculated in the same structure without that carrier.", "At a charge of −2, it has 6 O at 2.19 Å, where Al had 6 O at 1.92 Å. At a charge of −1, with one unpaired electron and 72% of the atoms' spin on one O, it has 6 O at 2.15 to 2.25 Å, where Al had 6 O at 1.92 Å. At a charge of 0, with two unpaired electrons and 73% of the atoms' spin on two O, it has 6 O at 2.14 to 2.23 Å, where Al had 6 O at 1.92 Å. At a charge of +1, with three unpaired electrons and 72% of the atoms' spin on three O, it has 6 O at 2.12 to 2.24 Å, where Al had 6 O at 1.92 Å.", "The defect's own relaxation in HSE06 gained 0.24 eV at +2, 0.65 eV at +1, 0.44 eV at 0, 0.01 eV at −1 and 0.01 eV at −2. With self-interaction taken out, the study in r²SCAN traps a hole 2.66 eV from the valence-band top, at a charge of −1. Methods can differ by half an eV or more on such a carrier, even on one structure.", "At a charge of −1 the defect can capture an electron from the conduction-band bottom, which frees 5.55 eV. The atoms then move, by 1.3 amu^½ Å in mass-weighted distance, and give 1.25 eV to phonons, so the emission peaks at 4.30 eV. Of that relaxation, 0.43 eV is the correction for the cell's size, mostly for the ions' polarisation beyond it. The motion and its forces are only those within the cell. By the forces that set off that motion, the phonons' mean energy is 74 meV, and so the Huang–Rhys factor is 17. That makes the band 0.72 eV wide at half its height in the cold, and 0.76 eV at 300 K. The two states' parabolas cross 3.7 eV up, which is the classical barrier to capture without light. Any error in HSE06's gap passes into these energies. Stiff modes rule the phonons' mean energy, so the Huang–Rhys factor is a lower bound. This hybrid's light, as it's calculated here, wasn't checked against measurement.", "HSE06 often makes so wide a gap too narrow, by a few tenths of an eV or, in the widest, by over 2 eV, so levels may lie further from one edge or both than is given, and one just inside the true gap may be missed.", "The search can miss holes that are trapped on separate anions, and the hybrid was given a further start for them only where its notes say so, on one choice of atoms. So a state with several holes may lie lower than any here, by some tenths of an eV or more, which would move or add levels on the valence band's side.", "A further hole began with its spin parallel to the others. "], "on DD-RSH-CAM": ["Our DFT code then relaxed the perfect cell and seven of the defect's structures in DD-RSH-CAM, on the same lattice. The perfect cell's atoms moved by up to 0.01 Å, which gained 0.05 eV, and the defect's structures were given the same moves beforehand. The valence-band top and the gap of 9.24 eV are DD-RSH-CAM's by our DFT code for the crystal's own cell, whose atoms were relaxed likewise, but on a k-mesh and with its symmetry kept. That narrowed the gap by 0.02 eV. DD-RSH-CAM's share of exact exchange falls from 100% at short range to 34% at long range, which is the inverse of the crystal's electronic permittivity, and is half way between at 0.3 Å.", "At each structure's end our DFT code searched for a lower electronic state, with the net spin free. The atoms were held in that search, so it can miss a state that is lower only once they have moved. For the states that count it found none more than 0.03 eV lower.", "At a charge of +1 the defect was also relaxed from this hybrid's state at a charge of 0, with a further hole put on another O nearby, which gave the state that counts, whose gain on relaxing is from there. It takes the larger supercell's change at 0, whatever is said of its own charge.", "With r²SCAN, VASP also relaxed the states that are stable or nearly so in a larger supercell, of 182 atoms whose images lie 12.8 Å apart, and corrected them likewise. That changed their energies by −0.07 eV at −1 and −0.17 eV at −2. DD-RSH-CAM wasn't run in that cell, and its energies at those charges are given the same changes. Any other charge takes the change of the nearest one that was repeated without a trapped carrier. Where its own hole is spread and not trapped, that state takes the change of the one without it.", "As the Fermi level rises through the gap, the defect's charge goes from +2 to +1, then 0, then −1, then −2. (+2/+1) lies 1.52 eV above the valence-band top and 7.71 eV below the conduction-band bottom. (+1/0) lies 2.02 eV above the valence-band top and 7.21 eV below the conduction-band bottom. (0/−1) lies 3.02 eV above the valence-band top and 6.22 eV below the conduction-band bottom. (−1/−2) lies 3.24 eV above the valence-band top and 5.99 eV below the conduction-band bottom.", "Counting from the valence-band top, the study from r²SCAN's energies, in HSE06's gap of 7.2 eV, has (0/−1) not settled; (−1/−2) at 2.66 eV. That puts (−1/−2) 4.52 eV below HSE06's conduction-band bottom. That study's energy at a charge of −1 isn't plain r²SCAN's, whose self-interaction tends to spread a carrier. The trapped hole's energy is taken from its orbital, as calculated in the same structure without that carrier.", "At a charge of −2, it has 6 O at 2.19 Å, where Al had 6 O at 1.91 Å. At a charge of −1, with one unpaired electron and 84% of the atoms' spin on one O, it has 6 O at 2.14 to 2.28 Å, where Al had 6 O at 1.91 Å. At a charge of 0, with two unpaired electrons and 85% of the atoms' spin on two O, it has 6 O at 2.15 to 2.23 Å, where Al had 6 O at 1.91 Å. At a charge of +1, with three unpaired electrons and 85% of the atoms' spin on three O, it has 6 O at 2.10 to 2.26 Å, where Al had 6 O at 1.91 Å. At a charge of +2, with four unpaired electrons and 85% of the atoms' spin on four O, it has 6 O at 2.09 to 2.22 Å, where Al had 6 O at 1.91 Å.", "The defect's own relaxation in DD-RSH-CAM gained 1.46 eV at +2, 0.56 eV at +1, 1.21 eV at 0, 0.84 eV at −1 and 0.02 eV at −2. With self-interaction taken out, the study in r²SCAN traps a hole 2.66 eV from the valence-band top, at a charge of −1. Methods can differ by half an eV or more on such a carrier, even on one structure.", "At a charge of −1 the defect can capture an electron from the conduction-band bottom, which frees 5.99 eV. The atoms then move, by 1.6 amu^½ Å in mass-weighted distance, and give 1.58 eV to phonons, so the emission peaks at 4.42 eV. Of that relaxation, 0.47 eV is the correction for the cell's size, mostly for the ions' polarisation beyond it. The motion and its forces are only those within the cell. By the forces that set off that motion, the phonons' mean energy is 73 meV, and so the Huang–Rhys factor is 21. That makes the band 0.80 eV wide at half its height in the cold, and 0.85 eV at 300 K. The two states' parabolas cross 3.1 eV up, which is the classical barrier to capture without light. Any error in DD-RSH-CAM's gap passes into these energies. Stiff modes rule the phonons' mean energy, so the Huang–Rhys factor is a lower bound. This hybrid's light, as it's calculated here, wasn't checked against measurement.", "The charge −1 is stable by only 0.11 eV, which is within this method's error, so it may not be stable at all. In our tests on oxides of Zn, Cd or main-group metals, DD-RSH-CAM's gap was usually wider than the measured one, in nine of them by 0.7 eV on average. So this gap may be too wide, and levels may lie nearer one edge or both than is given.", "The search can miss holes that are trapped on separate anions, and the hybrid was given a further start for them only where its notes say so, on one choice of atoms. So a state with several holes may lie lower than any here, by some tenths of an eV or more, which would move or add levels on the valence band's side.", "A further hole began with its spin parallel to the others. "]}, "run_times": ["HSE06 single point, with a search for lower states, in our DFT code, 2 runs (84 atoms): 84 to 163 s each on 8 vCPUs (AMD EPYC).", "HSE06 relaxation, with a search for lower states, in our DFT code, 10 runs (84 atoms): 75 to 6,182 s each on 8 vCPUs (AMD EPYC, Intel Xeon).", "HSE06 band edges of the host in our DFT code (14 atoms): 12 s on 16 vCPUs (AMD EPYC).", "HSE06 relaxation of the host's own cell in our DFT code (14 atoms): 20 s on 8 vCPUs (AMD EPYC).", "HSE06 band edges of the host in our DFT code (14 atoms): 80 s on 8 vCPUs (Intel Xeon).", "DD-RSH-CAM single point, with a search for lower states, in our DFT code, 2 runs (84 atoms): 178 to 335 s each on 8 vCPUs (AMD EPYC).", "DD-RSH-CAM relaxation, with a search for lower states, in our DFT code, 8 runs (84 atoms): 305 to 7,952 s each on 8 vCPUs (AMD EPYC, Intel Xeon).", "DD-RSH-CAM band edges of the host in our DFT code (14 atoms): 18 s on 16 vCPUs (AMD EPYC).", "DD-RSH-CAM relaxation of the host's own cell in our DFT code (14 atoms): 108 s on 8 vCPUs (Intel Xeon).", "DD-RSH-CAM band edges of the host in our DFT code (14 atoms): 52 s on 8 vCPUs (AMD EPYC).", "HSE06 single point of a reference in our DFT code, 2 runs (1 atoms): 11 to 18 s each on 8 vCPUs (AMD EPYC).", "r²SCAN single point, with a search for lower states, in our DFT code, 3 runs (84 atoms): 34 to 54 s each on 8 vCPUs (AMD EPYC, Intel Xeon).", "r²SCAN single point of a reference in our DFT code, 2 runs (1 atoms): 3 to 4 s each on 8 vCPUs (AMD EPYC)."]}